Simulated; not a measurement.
{"formula": "Ti2MnNiRh2Al2", "space_group": "P-4m2", "property": "relaxed structure and formation energy", "method": {"name": "r²SCAN", "program": "dft", "known_error": "On magnetic metals in our tests, it missed measured formation enthalpies by 0.08 eV per atom and volumes by 2% on average. Its competing phases and elements may have used one too. Put on one zero, their energies agreed within 0.13 meV per atom in nine of ten, but about one magnetic run in fifty ended in another state."}, "notes": ["A learned potential took the relaxation's first steps, and DFT finished it. No distortion of lower symmetry was looked for, except any that an order of spins or orbitals brings, so the crystal may be unstable against one.", "The hull is built from a list of measured and predicted phases of these elements, in the same method. Most of those were relaxed by a learned potential and then loosely by DFT, which in a few left the potential's cell as it was.", "In our tests the cohesive energies of 22 transition metals missed by 0.4 eV per atom on average, and a compound carries its elements' errors in proportion.", "The states at the Fermi level are averaged over about 0.1 eV.", "A label such as Rh1 counts that element's sites, in the structure's order.", "Our list of phases has no other structure of this formula, so none was compared."], "caution": "Some of these results are doubtful; see the notes after them.", "structure": {"cell": {"a": 4.195, "c": 6.02}, "sites": [["Ti", "2g", 0, 0.5, 0.2412], ["Mn", "1a", 0, 0, 0], ["Ni", "1c", 0.5, 0.5, 0.5], ["Rh", "1b", 0.5, 0.5, 0], ["Rh", "1d", 0, 0, 0.5], ["Al", "2g", 0, 0.5, 0.7517]], "relaxed_in": "r²SCAN", "before_relaxation": {"source": "a calculated one from the Open Quantum Materials Database", "space_group": "P-4m2", "cell": {"a": 4.215, "c": 6.046}, "sites": [["Ti", "2g", 0, 0.5, 0.2409], ["Mn", "1a", 0, 0, 0], ["Ni", "1c", 0.5, 0.5, 0.5], ["Rh", "1b", 0.5, 0.5, 0], ["Rh", "1d", 0, 0, 0.5], ["Al", "2g", 0, 0.5, 0.7502]]}}, "values": {"formation_energy_eV_per_atom": -0.774, "energy_above_hull_meV_per_atom": 0, "cohesive_energy_eV_per_atom": 5.19, "band_gap_eV": 0.0, "states_at_fermi_level_per_eV_per_atom": 0.36, "unenhanced_sommerfeld_coefficient_mJ_per_K2_per_mol_of_atoms": 0.85, "density_g_per_cm3": 7.35, "volume_Å3_per_atom": 13.24, "magnetic_order": "ferrimagnetic", "kind_of_order_is_decided_in_this_method": false, "net_moment_μB_per_formula_unit": 0.25, "dimensions_of_bonding": 3, "is_polar": false, "nearest_neighbours_Å": {"Ti–Mn": 2.55, "Ti–Rh": 2.55, "Mn–Al": 2.58, "Rh–Al": 2.58, "Ni–Al": 2.59}, "neighbours": {"Ti": "2 Mn at 2.55 Å, 4 Rh (2 at 2.55 and 2 at 2.61 Å), 2 Ni at 2.61 Å and 6 Al (1 at 2.95, 4 at 2.97 and 1 at 3.07 Å)", "Mn": "4 Ti at 2.55 Å, 4 Al at 2.58 Å and 6 Rh (4 at 2.97 and 2 at 3.01 Å)", "Ni": "4 Al at 2.59 Å, 4 Ti at 2.61 Å and 6 Rh (4 at 2.97 and 2 at 3.01 Å)", "Rh1": "4 Ti at 2.55 Å, 4 Al at 2.58 Å, 4 Mn at 2.97 Å and 2 Ni at 3.01 Å", "Rh2": "4 Al at 2.59 Å, 4 Ti at 2.61 Å, 4 Ni at 2.97 Å and 2 Mn at 3.01 Å", "Al": "2 Mn at 2.58 Å, 4 Rh (2 at 2.58 and 2 at 2.59 Å), 2 Ni at 2.59 Å and 6 Ti (1 at 2.95, 4 at 2.97 and 1 at 3.07 Å)"}, "lowest_mixture_of_other_formulas": [{"formula": "Rh2TiAl", "space_group": "I4/mmm", "share_of_atoms": 0.5, "formation_energy_eV_per_atom": -1.077, "structure_is_from": "OQMD"}, {"formula": "Mn2TiAl", "space_group": "Fm-3m", "share_of_atoms": 0.25, "formation_energy_eV_per_atom": -0.299, "structure_is_from": "the Materials Project"}, {"formula": "Ni2TiAl", "space_group": "Fm-3m", "share_of_atoms": 0.25, "formation_energy_eV_per_atom": -0.636, "structure_is_from": "the Materials Project"}], "energy_above_that_mixture_meV_per_atom": -2}, "notes_on_the_results": {"notes": ["Another order lies about as low in the rougher runs, and the net moment is small, so the kind of order isn't decided.", "The formation energy is relative to ω-Ti (lower in r²SCAN than its usual form), antiferromagnetic δ-Mn (lower in r²SCAN than its usual form), ferromagnetic fcc Ni, fcc Rh and fcc Al.", "DFT often gives a metal weak moments that the real one lacks, so this one's may not be real."]}, "run_times": {"relaxation_and_ground_state": ["The learned potential PET-OMat, first guess at the structure, which DFT may not use (8 atoms): 10 s on 4 vCPUs (Intel Xeon).", "r²SCAN single point, 8 runs: from 11 s (8 atoms, 400 k-points, light settings) to 57 s (8 atoms, 810 k-points, spin-polarised) on 4 vCPUs (AMD EPYC), summing to 4.5 min.", "r²SCAN single point (16 atoms, 256 k-points, spin-polarised, light settings): 34 s on 16 vCPUs (AMD EPYC).", "r²SCAN relaxation (8 atoms, 384 k-points, 5 steps): 22 s on 4 vCPUs (AMD EPYC).", "r²SCAN relaxation, 3 runs (8 atoms): from 11 s (810 k-points, 4 steps) to 24 s (810 k-points, spin-polarised, 4 steps) on 16 vCPUs (AMD EPYC), summing to 57 s.", "r²SCAN single point, 3 runs (8 atoms, spin-polarised, light settings): from 1.9 min (512 k-points) to 3.7 min (400 k-points) on 4 vCPUs (AMD EPYC), summing to 9.2 min.", "r²SCAN single point with band energies (8 atoms, 810 k-points, bands at 207 k-points, spin-polarised): 22 s on 16 vCPUs (AMD EPYC).", "Together these used 87 vCPU-minutes."]}}